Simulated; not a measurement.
{"formula": "Cu2NiO4", "space_group": "C2/c", "property": "surface energy and band edges", "of": {"face": "(0 1 0)", "termination": "half a plane of Cu, with NiO2 at 0.79 Å beneath it as cut"}, "method": {"name": "r²SCAN+U (U = 2.4 eV on Ni) on a slab, with HSE06 for the band edges that are marked so", "program": "dft"}, "notes": ["The cut leaves half of one plane on each side, and a face that ends in a whole plane can have very different values.", "The cut breaks 14.1 Cu–O (1.82 to 1.83 Å) and 14.1 Ni–O (2.09 Å) bonds per nm², for the two new faces together.", "With a U, the d or f electrons at a face may have several states, and no other was sought.", "The slab is bare and stoichiometric. A learned potential (PET-OMat) chose its cut and starting positions, from which r²SCAN+U relaxed it, with its middle held.", "The remaining notes are on the crystal's structure and ground state.", "r²SCAN binds monovalent Cu in oxides too weakly against divalent Cu and the metal, by about 0.1 eV for each Cu atom in our test against measurement. So it makes Cu₂O unstable against CuO and Cu, though the real one is stable.", "In our tests on oxides of divalent Mn or Ni, the gap in r²SCAN with a U was mostly too narrow, by up to 1.8 eV.", "r²SCAN+U can choose the wrong magnetic order, or give one to a crystal that really has none."], "caution": "Some of these results are doubtful; see the notes after them.", "values": {"surface_energy_J_per_m2": null, "ionisation_energy_eV": null, "electron_affinity_eV": null}, "structure": {"cell": {"a": 7.344, "b": 9.602, "c": 5.285, "beta": 133.24}, "sites": [["Cu", "4a", 0, 0, 0], ["Cu", "4c", 0.25, 0.25, 0], ["Ni", "4e", 0, 0.4186, 0.25], ["O", "8f", 0.1776, 0.1617, 0.6366], ["O", "8f", 0.2001, 0.4166, 0.7782]], "relaxed_in": "r²SCAN+U (U = 2.4 eV on Ni)", "starting_structure": "a calculated one from the Materials Project", "slab": {"atoms": 140, "thickness_A": 24.0, "surface_cell": {"a": 5.28, "b": 10.71, "gamma": 92.7}}}, "ground_state": {"method": "r²SCAN+U", "program": "dft", "energy_above_hull_meV_per_atom": 75, "magnetic_order": "antiferromagnetic"}, "notes_on_the_results": {"notes": ["The slab, or the cell that it's set against, may not have kept the crystal's state of spins and orbitals, since the slab has under a quarter of that cell's gap. So its figures are unreliable, and none is given as a value."], "on_the_method": {"known_error": "None applies, since it gives no value."}}, "run_times": {"this_property": ["The learned potential PET-OMat, first guess at the structure, which DFT may not use (28 atoms): 9 s on 4 vCPUs (Intel Xeon).", "The learned potential PET-OMat, screening and relaxations of candidate slabs, 6 runs: from 10 s (at most 96 atoms) to 8.0 min (at most 175 atoms, 6 faces) on 16 vCPUs, summing to 17 min.", "r²SCAN+U relaxation in a fixed cell (84 atoms, 15 k-points, spin-polarised, cell with vacuum, 6 steps): 6.5 min on 16 vCPUs (AMD EPYC).", "r²SCAN+U single point (84 atoms, 18 k-points, spin-polarised, cell with vacuum): 3.9 min on 16 vCPUs (AMD EPYC).", "r²SCAN+U single point (28 atoms, 126 k-points, spin-polarised): 1.9 min on 4 vCPUs (Intel Xeon 6975P-C).", "r²SCAN+U relaxation in a fixed cell, 4 runs (spin-polarised, cell with vacuum): from 8.7 min (112 atoms, 9 k-points, 7 steps) to 16 min (168 atoms, 9 k-points, 6 steps) on 16 vCPUs (AMD EPYC), summing to 51 min.", "r²SCAN+U relaxation in a fixed cell, 2 runs (224 atoms, spin-polarised, cell with vacuum): 19 min (6 k-points, 7 steps) and 28 min (12 k-points, 6 steps) on 32 vCPUs (Intel Xeon).", "r²SCAN+U single point, 7 runs (spin-polarised): from 49 s (28 atoms, 135 k-points) to 11 min (140 atoms, 9 k-points, cell with vacuum) on 16 vCPUs (AMD EPYC), summing to 42 min.", "r²SCAN+U single point (28 atoms, 108 k-points, spin-polarised): 1.7 min on 4 vCPUs (Intel Xeon 6975P-C).", "r²SCAN+U single point (224 atoms, 30 k-points, spin-polarised, cell with vacuum): 38 min on 32 vCPUs (Intel Xeon).", "r²SCAN+U single point with band energies, 4 runs (spin-polarised): from 22 s (28 atoms, 32 k-points, bands at 1 k-point) to 18 min (168 atoms, 9 k-points, bands at 14 k-points, cell with vacuum) on 16 vCPUs (AMD EPYC), summing to 35 min.", "r²SCAN+U single point with band energies (224 atoms, 30 k-points, bands at 14 k-points, spin-polarised, cell with vacuum): 71 min on 32 vCPUs (Intel Xeon).", "HSE06 single point with band energies (28 atoms, 32 k-points, bands at 3 k-points, spin-polarised): 1.9 min on 16 vCPUs (AMD EPYC).", "HSE06 single point (84 atoms, 8 k-points, spin-polarised, cell with vacuum): 28 min on 16 vCPUs (AMD EPYC).", "Together these used 133 vCPU-hours.", "These runs were for 3 cuts of its faces together."]}}